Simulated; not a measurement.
{"formula": "Na3Tm2ScSe6", "space_group": "C2/m", "property": "effective masses", "method": {"name": "r²SCAN without spin–orbit coupling or phonons, as the bare bands' conductivity masses, averaged over each edge's carriers at 300 K", "program": "Our DFT code and BoltzTraP2 26.3.1", "known_error": "We have no test with 4f electrons in the core, and in our tests against HSE06 with spin–orbit coupling, r²SCAN's mean masses were 8% off for the electrons of 12 semiconductors and 13% off for the holes of nine, which were mostly too light."}, "notes": ["A carrier's mass is the harmonic mean over directions.", "The distance to the next band is the least at one k-point, among the states within 0.1 eV of the edge.", "Real 4f levels, which are left out, can lie within the gap, and then take the place of a band edge.", "Coordinates of k are in the reciprocal axes of the conventional cell.", "The remaining notes are on the crystal's structure and ground state.", "Tm is calculated as trivalent, with its 4f electrons held in the core, so their moment and levels are left out. Its PAW file is pslibrary's, regenerated with an added f projector that was set by agreement with VASP.", "Tm's empty 4f level may really lie below the conduction band, and narrow the gap.", "The gap in r²SCAN is usually too narrow, unless a real 4f level lies inside it."], "structure": {"cell": {"a": 6.968, "b": 12.071, "c": 7.282, "beta": 108.61}, "sites": [["Na", "2a", 0, 0, 0], ["Na", "4g", 0, 0.3322, 0], ["Tm", "4h", 0, 0.1665, 0.5], ["Sc", "2d", 0, 0.5, 0.5], ["Se", "4i", 0.25, 0, 0.7247], ["Se", "8j", 0.2376, 0.3374, 0.7251]], "relaxed_in": "r²SCAN", "starting_structure": "a calculated one from the Alexandria database"}, "values": {"electron_mass_mₑ": 0.65, "electron_masses_by_direction_mₑ": {"along b": 0.53, "at 6° from a": 0.59, "at 6° from the normal to the ab plane": 0.98}, "electron_density_of_states_mass_mₑ": 1.5, "effective_density_of_conduction_states_at_300_K_per_cm3": 4.6e+19, "conduction_bottom_at": "zone-boundary point k = (0, 1, 0)", "distance_to_the_next_conduction_band_eV": 0.29, "hole_mass_mₑ": 0.68, "hole_masses_by_direction_mₑ": {"along b": 0.48, "along a": 0.48, "normal to the ab plane": 4.0}, "hole_density_of_states_mass_mₑ": 1.4, "effective_density_of_valence_states_at_300_K_per_cm3": 4.3e+19, "valence_top_at": "Γ", "distance_to_the_next_valence_band_eV": 0.0}, "ground_state": {"method": "r²SCAN", "program": "our DFT code", "energy_above_hull_meV_per_atom": 3, "magnetic_order_without_4f_moments": "none"}, "notes_on_the_results": {"notes": ["Two bands meet at the valence top, to within 5 meV."]}, "run_times": {"this_property": ["Our DFT code, r²SCAN single point with band energies, 6 runs (12 atoms, 36 k-points): from 8 s (bands at 262 k-points) to 20 s (bands at 320 k-points) on 16 vCPUs, summing to 77 s.", "BoltzTraP2, band interpolation and Boltzmann transport (12 atoms, 6 bands, 688 irreducible k-points): 26 s on 4 vCPUs (Intel Xeon).", "Together these used 22 vCPU-minutes."]}}